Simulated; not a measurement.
{"formula": "Rb4Au2SbP", "space_group": "Amm2", "property": "Bader charges", "method": {"name": "r²SCAN+rVV10, with Bader's analysis of the density", "program": "our DFT code", "known_error": "In our tests on over 100 crystals, our DFT code's and VASP's mean charges of an element differed by 0.01 e in the median, and by about 0.3 e at most, in perchlorates, where our DFT code's match a calculation with all the electrons."}, "notes": ["A Bader charge is not an oxidation state: in a salt it's usually smaller, and in an alloy it also counts how the atoms share the space.", "Our own script averages the atoms' charges, and gives any maximum of the density on a bond between two like atoms of a non-metal or metalloid to those atoms.", "The values leave out spin–orbit coupling.", "The remaining notes are on the crystal's structure and ground state.", "The gap in r²SCAN+rVV10 is typically 20 to 30% too narrow, by our tests."], "structure": {"cell": {"a": 6.64, "b": 10.563, "c": 7.681}, "sites": [["Rb", "4d", 0, 0.1638, 0], ["Rb", "4e", 0.5, 0.1742, 0.3189], ["Au", "4c", 0.2724, 0, 0.6826], ["Sb", "2a", 0, 0, 0.4281], ["P", "2b", 0.5, 0, 0.923]], "relaxed_in": "r²SCAN+rVV10", "starting_structure": "a calculated one from the Open Quantum Materials Database"}, "values": {"mean_charges_e": {"Rb": 0.74, "Au": -0.62, "Sb": -0.81, "P": -0.92}, "mean_basin_volumes_Å3": {"Rb": 29.8, "Au": 34.1, "Sb": 45.8, "P": 35.9}}, "ground_state": {"method": "r²SCAN+rVV10", "program": "our DFT code", "energy_above_hull_meV_per_atom": 4, "magnetic_order": "none"}, "run_times": {"this_property": ["Our DFT code, r²SCAN+rVV10 single point with Bader charges (8 atoms, 144 k-points): 50 s on 4 vCPUs (Intel Xeon)."]}}